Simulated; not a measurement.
{"formula": "RbLaGe2Cl8", "space_group": "P-1", "property": "band gap", "method": {"name": "HSE06, without phonons or spin–orbit coupling, but for the values that name the coupling", "program": "dft"}, "notes": ["Coordinates of k are in the reciprocal axes of the conventional cell."], "structure": {"cell": {"a": 6.025, "b": 6.723, "c": 9.271, "alpha": 82.82, "beta": 85.78, "gamma": 88.31}, "sites": [["Rb", "1a", 0, 0, 0], ["La", "1b", 0, 0, 0.5], ["Ge", "2i", 0.4884, 0.4857, 0.2528], ["Cl", "2i", 0.2455, 0.8324, 0.2821], ["Cl", "2i", 0.2629, 0.3522, 0.4674], ["Cl", "2i", 0.2793, 0.8542, 0.7189], ["Cl", "2i", 0.251, 0.3933, 0.093]], "relaxed_in": "r²SCAN+rVV10", "starting_structure": "a calculated one from the Alexandria database"}, "values": {"band_gap_eV": 4.46, "gap_type": "indirect", "valence_top_at": "zone-boundary point k = (0, 0.5, 0.5)", "conduction_bottom_at": "zone-boundary point k = (0, 0.5, 0)", "least_direct_gap_eV": 4.58, "least_direct_gap_at": "zone-boundary point k = (0, 0.5, 0)", "band_gap_with_spin_orbit_eV": 4.45}, "ground_state": {"method": "r²SCAN+rVV10", "program": "dft", "energy_above_hull_meV_per_atom": 102, "band_gap_eV": 3.82, "magnetic_order": "none"}, "notes_on_the_results": {"notes": ["The gap with spin–orbit coupling is HSE06's, less the 0.01 eV that the coupling takes from the gap in r²SCAN on this structure."], "on_the_method": {"known_error": "In our tests on ten ionic halides to which it gave 4 to 6 eV, HSE06 was 1.1 to 2.6 eV narrower than the measured band gap."}}, "run_times": {"this_property": ["HSE06 single point with band energies (12 atoms, 18 k-points, bands at 7 k-points): 22 s on 16 vCPUs (Intel Xeon).", "r²SCAN single point (12 atoms, 24 k-points): 12 s on 4 vCPUs (Intel Xeon).", "r²SCAN single point (12 atoms, 108 k-points): 11 s on 16 vCPUs (Intel Xeon).", "r²SCAN single point with band energies, 2 runs (12 atoms, 24 k-points): 10 s (bands at 105 k-points) and 11 s (bands at 62 k-points) on 16 vCPUs (Intel Xeon).", "r²SCAN single point with band energies (12 atoms, 24 k-points, bands at 15 k-points): 10 s on 4 vCPUs (Intel Xeon).", "r²SCAN+SOC single point with band energies (12 atoms, 24 k-points, with a search for the band edges over many further k-points): 17 s on 16 vCPUs (Intel Xeon).", "Together these used 20 vCPU-minutes.", "Of these, the runs added for a study of the band edges with spin–orbit coupling (methods run: r²SCAN, r²SCAN+SOC) used 15 vCPU-minutes.", "A calculation may also rest on runs that weren't added for it."]}}